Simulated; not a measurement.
{"formula": "Ba2InNbO6", "space_group": "Fm-3m", "property": "core-level shift in X-ray photoemission", "of": {"line": "Ba 3d", "reference": "barium, in space group 229"}, "method": {"name": "r²SCAN without spin–orbit coupling, with a core electron taken out of one atom in a supercell of 40 atoms, and the valence electrons relaxed (ΔSCF). Our own script subtracts the reference crystal's result", "program": "VASP 6.6.1, with our DFT code and pydefect 0.10.1 for a charged supercell's images", "known_error": "In our tests on 16 lines of oxides with a gap, 11 shifts were 0.4 to 1.5 eV above the measured ones, by 1.1 on average, and the others, which were Ti's and those of the narrow-gap Bi₂O₂Se, were up to 0.8 below them."}, "notes": ["The hole leaves the supercell charged. The screening part includes a correction of +0.54 eV for its periodic images, with the electrons' permittivity of 4.5 that our DFT code gives in r²SCAN.", "Counted from the valence band's top, as the known error's measurements of such crystals are too, a shift tells as much of that top as of the atom's charge. Counted from the Fermi level, as most spectra are, the line would lie higher by up to that top's real distance from the conduction band. The top is r²SCAN's, whose error differs between kinds of state, so a small shift between two crystals with unlike tops may be the functional's.", "A positive shift is a higher binding energy than the reference's. The initial-state part is from the level's depth in the ground state, and the screening part is positive where the hole is screened less well than in the reference. Satellites, vibrations and surfaces are left out.", "The level's depth is from the crystal's own cell, and the screening part from two runs of the supercell with the same settings, with the hole and without. There the hole's atom is a species of its own, and the others may have softer PAW files.", "The reference was calculated at its measured structure.", "The remaining notes are on the crystal's structure and ground state.", "In a wide-gap oxide of Ti, V, Nb, Ta, Mo or W, the gap in r²SCAN is typically 0 to 15% below the measured edge of absorption, by our tests."], "structure": {"cell": {"a": 8.307}, "sites": [["Ba", "8c", 0.25, 0.25, 0.25], ["In", "4a", 0, 0, 0], ["Nb", "4b", 0.5, 0.5, 0.5], ["O", "24e", 0.2603, 0, 0]], "relaxed_in": "r²SCAN", "starting_structure": "a calculated one from the Materials Project"}, "values": {"binding_energy_from_the_valence_band_top_eV": 777.93, "binding_energy_shift_eV": -2.57, "initial_state_part_eV": -4.4, "screening_part_eV": 1.83, "counted_from": "the valence band's top", "reference_counted_from": "the Fermi level"}, "ground_state": {"method": "r²SCAN", "program": "our DFT code", "energy_above_hull_meV_per_atom": 0, "magnetic_order": "none"}, "run_times": {"this_property": ["Our DFT code, r²SCAN DFPT permittivity and Born charges with their ground state (10 atoms, 4×4×4 k-mesh, 4×4×4 k-mesh for the density and further k-points of its own for the field's response): 6 s on 4 vCPUs (AMD EPYC).", "pydefect, image-charge correction: 2 s on 4 vCPUs (Intel Xeon).", "Its runs, timed or not, include those on its reference."]}}